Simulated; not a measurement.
{"formula": "Li3Mg5PbSb3", "space_group": "R3m", "property": "relaxed structure and formation energy", "method": {"name": "r²SCAN+rVV10", "program": "dft"}, "notes": ["A learned potential took the relaxation's first steps, and DFT finished it. No distortion of lower symmetry was looked for, except any that an order of spins or orbitals brings, so the crystal may be unstable against one.", "The values with spin–orbit coupling rest on a further run, with no atom moved. All the others leave it out.", "The hull is built from a list of measured and predicted phases of these elements, in the same method. Most of those were relaxed by a learned potential and then loosely by DFT, which in a few left the potential's cell as it was.", "Without spin–orbit coupling, which lowers free atoms of Tl, Pb, Bi and Po, the cohesive energy is too high.", "A label such as Li1 counts that element's sites, in the structure's order.", "The formation energy is relative to bcc Li, hcp Mg, fcc Pb and rhombohedral Sb.", "Our list of phases has no other structure of this formula, so none was compared.", "Without spin–orbit coupling, the gap in r²SCAN+rVV10 of a compound of Pb, Bi or Po can be far wider than the real one, as it is in PbTe and Bi₂Te₃.", "With spin–orbit coupling a gap in r²SCAN+rVV10 is usually too narrow, so it needn't be nearer the real one than the gap without."], "caution": "Some of these results are doubtful; see the notes after them.", "structure": {"cell": {"a": 4.716, "c": 46.178}, "sites": [["Li", "3a", 0, 0, 0], ["Li", "3a", 0, 0, 0.2507], ["Li", "3a", 0, 0, 0.5014], ["Mg", "3a", 0, 0, 0.1259], ["Mg", "3a", 0, 0, 0.3743], ["Mg", "3a", 0, 0, 0.6255], ["Mg", "3a", 0, 0, 0.7499], ["Mg", "3a", 0, 0, 0.8766], ["Pb", "3a", 0, 0, 0.0628], ["Sb", "3a", 0, 0, 0.3121], ["Sb", "3a", 0, 0, 0.563], ["Sb", "3a", 0, 0, 0.8142]], "relaxed_in": "r²SCAN+rVV10", "before_relaxation": {"source": "a calculated one, made by putting other elements into a structure from the Materials Project or the Crystallography Open Database and relaxing it with the learned potential PET-OMat", "space_group": "R3m", "cell": {"a": 4.762, "c": 46.459}, "sites": [["Li", "3a", 0, 0, 0], ["Li", "3a", 0, 0, 0.2513], ["Li", "3a", 0, 0, 0.5021], ["Mg", "3a", 0, 0, 0.1269], ["Mg", "3a", 0, 0, 0.3745], ["Mg", "3a", 0, 0, 0.626], ["Mg", "3a", 0, 0, 0.751], ["Mg", "3a", 0, 0, 0.8776], ["Pb", "3a", 0, 0, 0.0631], ["Sb", "3a", 0, 0, 0.3126], ["Sb", "3a", 0, 0, 0.5636], ["Sb", "3a", 0, 0, 0.8151]]}}, "values": {"formation_energy_eV_per_atom": -0.544, "energy_above_hull_meV_per_atom": 8, "cohesive_energy_eV_per_atom": 2.66, "band_gap_eV": 0.57, "gap_is_direct": false, "least_direct_gap_eV": 1.29, "density_g_per_cm3": 4.0, "volume_Å3_per_atom": 24.7, "magnetic_order": "none", "formation_energy_with_spin_orbit_eV_per_atom": -0.549, "band_gap_with_spin_orbit_eV": 0.13, "least_direct_gap_with_spin_orbit_eV": 0.87, "dimensions_of_bonding": 3, "is_polar": true, "nearest_neighbours_Å": {"Li–Sb": 2.83, "Mg–Sb": 2.87, "Mg–Pb": 2.88}, "neighbours": {"Li1": "3 Sb at 2.89 Å, 1 Pb at 2.90 Å and 6 Mg at 3.32 Å", "Li2 and Li3": "4 Sb at 2.83 to 2.89 Å and 6 Mg at 3.31 to 3.35 Å", "Mg1": "3 Sb at 2.90 Å, 1 Pb at 2.91 Å, 3 Li at 3.35 Å and 3 Mg at 3.36 Å", "Mg2": "1 Sb at 2.87 Å, 3 Pb at 2.90 Å, 3 Li at 3.32 Å and 3 Mg at 3.35 Å", "Mg3 and Mg5": "4 Sb at 2.87 to 2.88 Å and 6 Li at 3.31 to 3.34 Å", "Mg4": "3 Pb at 2.88 Å, 1 Sb at 2.97 Å and 6 Mg (3 at 3.35 and 3 at 3.36 Å)", "Pb": "7 Mg (3 at 2.88, 3 at 2.90 and 1 at 2.91 Å) and 1 Li at 2.90 Å", "Sb1 and Sb2": "4 Li at 2.83 to 2.89 Å and 4 Mg at 2.87 to 2.88 Å", "Sb3": "5 Mg (1 at 2.88, 3 at 2.90 and 1 at 2.97 Å) and 3 Li at 2.88 Å"}, "lowest_mixture_of_other_formulas": [{"formula": "LiMgSb", "space_group": "F-43m", "share_of_atoms": 0.75, "formation_energy_eV_per_atom": -0.684, "structure_is_from": "the Materials Project"}, {"formula": "Mg2Pb", "space_group": "Fm-3m", "share_of_atoms": 0.25, "formation_energy_eV_per_atom": -0.158, "structure_is_from": "the Materials Project"}], "energy_above_that_mixture_meV_per_atom": 8}, "notes_on_the_results": {"notes": ["With a gap as narrow as this crystal's, r²SCAN+rVV10 can put the wrong valley lowest, as it does in Ge.", "No moments survive from a start with parallel spins.", "The band gap is indirect, from Γ to the zone-boundary point k = (0, 0.5, 1). The least direct gap lies at Γ. Here k is in the reciprocal axes of the conventional cell."], "on_the_method": {"known_error": "On compounds with a large volume per atom in our tests, it missed measured formation enthalpies by 0.06 eV per atom and volumes by 1.7% on average. Its competing phases and elements may have used any of our builds. Put on one zero, their energies agreed within 0.13 meV per atom in nine of ten, but about one magnetic run in fifty ended in another state."}}, "run_times": {"relaxation_and_ground_state": ["r²SCAN+rVV10 single point, 2 runs (12 atoms, 49 k-points): 7 s and 17 s (spin-polarised) on 4 vCPUs (Intel Xeon 6975P-C).", "r²SCAN+rVV10 single point (12 atoms, 128 k-points): 2 s on one H100 GPU.", "r²SCAN+rVV10 relaxation (12 atoms, 100 k-points, 5 steps): 9 s on 4 vCPUs (AMD EPYC 9R05).", "r²SCAN+rVV10 single point with band energies, 2 runs (12 atoms, 100 k-points): 6 s (bands at 8 k-points) and 20 s (bands at 59 k-points) on 4 vCPUs.", "r²SCAN+rVV10+SOC single point with band energies (12 atoms, 49 k-points, bands at 8 k-points): 54 s on 4 vCPUs (Intel Xeon Platinum 8259CL).", "r²SCAN+rVV10+SOC single point with band energies (12 atoms, 49 k-points, with a search for the band edges over many further k-points): 15 s on 16 vCPUs (Intel Xeon).", "Together these used 12 vCPU-minutes and 2 s of an H100."]}}